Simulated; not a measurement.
{"formula": "TiNbVMo", "space_group": "F-43m", "property": "magnetic moments under pressure", "method": {"name": "r²SCAN, from cells of slightly less and more volume with the shape and atoms relaxed, at 0 K", "program": "dft", "known_error": "In our tests of r²SCAN on three strongly magnetic metals, the net moment's fall with pressure was within 12% of the measured one in two of them, but three times too small in YFe₂, and in 29 crystals whose d ln m/d ln V was 1 or more, another meta-GGA found no magnetic order in half, and typically differed by a factor of two in the rest."}, "notes": ["The remaining notes are on the crystal's structure and ground state.", "A non-collinear magnetic order, of which none was calculated, may be lower.", "r²SCAN can give a metal moments that are too large, or that the real one lacks, and can choose the wrong order."], "caution": "The crystal's structure or ground state is in some doubt; see the notes after the results.", "structure": {"cell": {"a": 6.379}, "sites": [["Ti", "4a", 0, 0, 0], ["Nb", "4b", 0.5, 0.5, 0.5], ["V", "4c", 0.25, 0.25, 0.25], ["Mo", "4d", 0.75, 0.75, 0.75]], "relaxed_in": "r²SCAN", "starting_structure": "a calculated one from the Alexandria database"}, "values": {"log_moment_slope_with_log_volume": 1.44, "hydrostatic_bulk_modulus_GPa": 165}, "ground_state": {"method": "r²SCAN", "program": "dft", "energy_above_hull_meV_per_atom": 27, "magnetic_order": "antiferromagnetic"}, "notes_on_the_results": {"notes": ["With 2% less and more volume (steps of 0.02 in ln V), and the shape and atoms relaxed, in the same magnetic order, the pressure changes by +3.42 and −3.19 GPa, which is a bulk modulus of 165 GPa.", "The integral of the spin density's size, which is 0.70 μB per atom, changes by −2.93% when squeezed and by +2.82% when stretched, so d ln m/d ln V is 1.44.", "The remaining notes are on the crystal's structure and ground state.", "In its magnetic order, a distortion strains the crystal by up to 1.1% and shifts atoms by up to 0.01 Å, which is averaged out in the structure that is given."]}, "run_times": {"this_property": ["r²SCAN relaxation in a fixed cell, 5 runs (8 atoms, 864 k-points, spin-polarised): from 20 s (1 step) to 39 s (3 steps) on 16 vCPUs (Intel Xeon), summing to 2.4 min."]}}